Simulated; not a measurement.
{"formula": "NiTi4S8", "space_group": "R-3m", "property": "relaxed structure and formation energy", "method": {"name": "r²SCAN", "program": "dft", "known_error": "On magnetic metals in our tests, it missed measured formation enthalpies by 0.08 eV per atom and volumes by 2% on average. Its competing phases and elements may have used any of our builds. Put on one zero, their energies agreed within 0.13 meV per atom in nine of ten, but about one magnetic run in fifty ended in another state."}, "notes": ["A learned potential took the relaxation's first steps, and DFT finished it. No distortion of lower symmetry was looked for, except any that an order of spins or orbitals brings, so the crystal may be unstable against one.", "The hull is built from a list of measured and predicted phases of these elements, in the same method. Most of those were relaxed by a learned potential and then loosely by DFT, which in a few left the potential's cell as it was.", "In our tests the cohesive energies of 22 transition metals missed by 0.4 eV per atom on average, and a compound carries its elements' errors in proportion.", "The states at the Fermi level are averaged over about 0.1 eV.", "A label such as Ti1 counts that element's sites, in the structure's order.", "Without a U, r²SCAN can turn an insulating sulfide or selenide with moments into a metal, as r²SCAN did GaV₄S₈ in our tests, though most such metals had no gap in HSE06 either.", "r²SCAN can give a metal moments that are too large, or that the real one lacks, and can choose the wrong order."], "caution": "Some of these results are doubtful; see the notes after them.", "values": {"formation_energy_eV_per_atom": -1.353, "energy_above_hull_meV_per_atom": 67, "cohesive_energy_eV_per_atom": 4.97, "band_gap_eV": 0.0, "states_at_fermi_level_per_eV_per_atom": 0.47, "unenhanced_sommerfeld_coefficient_mJ_per_K2_per_mol_of_atoms": 1.1, "density_g_per_cm3": 3.51, "volume_Å3_per_atom": 18.44, "magnetic_order": "ferrimagnetic", "kind_of_order_is_decided_in_this_method": false, "net_moment_μB_per_formula_unit": 0.32, "dimensions_of_bonding": 3, "is_polar": false, "nearest_neighbours_Å": {"Ti–S": 2.42, "Ni–S": 2.47}, "neighbours": {"Ni": "6 S at 2.47 Å [NiS₆ octahedron, angles 86 to 94°]", "Ti1": "6 S at 2.47 Å [TiS₆ octahedron]", "Ti2": "6 S (2 at 2.42 and 4 at 2.43 Å) [TiS₆ octahedron]", "S1": "3 Ti at 2.42 Å", "S2": "3 Ti (2 at 2.43 and 1 at 2.47 Å) and 1 Ni at 2.47 Å"}, "shortest_distances_of_other_pairs_Å": {"Ti–Ti": 3.42, "Ni–Ti": 3.56}, "lowest_mixture_of_other_formulas": [{"formula": "NiTi3S6", "space_group": "R-3", "share_of_atoms": 0.769, "formation_energy_eV_per_atom": -1.395, "structure_is_from": "the Materials Project"}, {"formula": "TiS2", "space_group": "P-3m1", "share_of_atoms": 0.231, "formation_energy_eV_per_atom": -1.498, "structure_is_from": "the Materials Project"}], "energy_above_that_mixture_meV_per_atom": 66}, "structure": {"cell": {"a": 6.831, "c": 17.797}, "sites": [["Ni", "3a", 0, 0, 0], ["Ti", "3b", 0, 0, 0.5], ["Ti", "9d", 0.5, 0, 0.5], ["S", "6c", 0, 0, 0.2456], ["S", "18h", 0.1642, 0.8358, 0.0854]], "relaxed_in": "r²SCAN", "before_relaxation": {"source": "a calculated one from the Alexandria database", "space_group": "R-3m", "cell": {"a": 6.8, "c": 17.83}, "sites": [["Ni", "3a", 0, 0, 0], ["Ti", "3b", 0, 0, 0.5], ["Ti", "9d", 0.5, 0, 0.5], ["S", "6c", 0, 0, 0.2465], ["S", "18h", 0.1648, 0.8352, 0.0848]]}}, "notes_on_the_results": {"notes": ["Through its 6 S, Ni shares edges with 6 Ti, and corners with 6 Ti. Through its 6 S, Ti1 shares edges with 6 Ti, and corners with 6 Ni. Through its 6 S, Ti2 shares edges with 2 Ni and 6 Ti.", "The formation energy is relative to ferromagnetic fcc Ni, ω-Ti (lower in r²SCAN than its usual form) and orthorhombic S₈.", "The crystal lies 67 meV per atom above another structure of this formula, one from the Materials Project in space group C2/m. That structure has a formation energy of −1.420 eV per atom and 17.6 Å³ per atom, and is listed with 13 atoms in its primitive cell. On its own mesh of k-points, that structure's gap is zero in r²SCAN (a full calculation may find another magnetic order, and a gap that differs by about 1 eV). The Materials Project or the COD lists a sample in that space group.", "The magnetic order is undecided, since the lowest states are too close to rank with confidence."]}, "run_times": {"relaxation_and_ground_state": ["The learned potential PET-OMat, first guess at the structure, which DFT may not use (13 atoms): 8 s on 4 vCPUs (Intel Xeon).", "r²SCAN single point, 12 runs (13 atoms): from 5 s (5×5×5 k-mesh, light settings) to 68 s (4×4×4 k-mesh, spin-polarised, light settings) on 4 vCPUs (Intel Xeon), summing to 4.8 min.", "r²SCAN single point, 7 runs (spin-polarised): from 10 s (26 atoms, 75 k-points, light settings) to 66 s (26 atoms, 100 k-points, light settings) on 16 vCPUs, summing to 3.0 min.", "r²SCAN relaxation, 3 runs (spin-polarised): from 25 s (13 atoms, 6×6×6 k-mesh, 6 steps) to 97 s (26 atoms, 108 k-points, 6 steps) on 16 vCPUs, summing to 2.5 min.", "r²SCAN single point, 2 runs (spin-polarised): 38 s (26 atoms, 100 k-points, light settings) and 88 s (13 atoms, 432 k-points) on 16 vCPUs.", "r²SCAN relaxation (13 atoms, 196 k-points, spin-polarised, 4 steps): 1.8 min on 16 vCPUs (AMD EPYC).", "r²SCAN single point with band energies, 4 runs (13 atoms, 432 k-points, spin-polarised): from 9 s (bands at 12 k-points) to 45 s (bands at 111 k-points) on 16 vCPUs, summing to 97 s.", "Together these used 3.3 vCPU-hours."]}}